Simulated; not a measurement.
{"formula": "Zr2Al", "space_group": "P6_3/mmc", "property": "orbital make-up of the electronic states", "method": {"name": "r²SCAN, with Löwdin's projections of the states", "program": "our DFT code", "known_error": "In our tests on 61 crystals, our DFT code and VASP agreed within 0.05 eV on a centre and 1 point on a share nine times in ten, but another choice of orbitals often changes a share by 10 to 60% of itself, and typically moves a centre by 0.1 eV, or by 0.3 for an early metal's d and 0.7 for a metal's p."}, "notes": ["Our DFT code projects the states on free atoms' orbitals, made orthogonal by Löwdin's method, and our own script averages over energy, so counts and shares are approximate.", "A shell's centre is the mean energy of the middle 80% of its filled states, over all its element's atoms, and its marks are the means around their 10% and 90% points. Its count includes its share of the bonds, so a formally empty shell has one too.", "Energies are from the Fermi level, and states are counted down to −17 eV. A shell may have gaps between its marks, so its centre is a mean and needn't be a level. Weight in a distant band can pull a mark far out, and the centre too.", "Densities of states are of both spins, and are converged to about 5%, except beside narrow peaks and in dips. Those at the Fermi level are averaged over about 0.1 eV, so beside a steep edge they take in its tail.", "The rest of the states lies in shells that aren't named, such as most elements' outer s, or in no orbital, as between the atoms. Most metals' empty p shells aren't projected on, so their neighbours' counts and shares take in part of that weight."], "caution": "The crystal's structure or ground state is in some doubt; see the notes after the results.", "values": {"filled_shells": {"Zr 4d": {"electrons_per_atom": 3.1, "centre_eV": -1.39, "lower_mark_eV": -3.8, "upper_mark_eV": -0.3}, "Al 3p": {"electrons_per_atom": 2.4, "centre_eV": -1.96, "lower_mark_eV": -3.8, "upper_mark_eV": -0.6}}, "states_at_the_fermi_level_per_eV_per_atom": 0.84, "mean_states_per_eV_per_atom_in_ranges_from_the_fermi_level": {"−1.5 to 0 eV": 1.08, "−0.3 to 0 eV": 0.89, "0 to 0.3 eV": 0.87, "0 to 1.5 eV": 0.64}, "shares_at_the_fermi_level_percent": {"Zr 4d": 85, "Al 3p": 8, "the rest": 7}, "states_at_the_fermi_level_per_eV_per_atom_of_its_element": {"Zr 4d": 1.08, "Al 3p": 0.2}}, "structure": {"cell": {"a": 4.899, "c": 5.937}, "sites": [["Zr", "2a", 0, 0, 0], ["Zr", "2c", "1/3", "2/3", 0.25], ["Al", "2d", "1/3", "2/3", 0.75]], "relaxed_in": "r²SCAN", "starting_structure": "a calculated one from the Materials Project"}, "ground_state": {"method": "r²SCAN", "program": "our DFT code", "energy_above_hull_meV_per_atom": 11, "magnetic_order": "none"}, "notes_on_the_results": {"notes": ["Within 1.5 eV of the Fermi level the density of states, per eV and atom and averaged over about 0.1 eV, is highest (1.79) at −0.55 eV. It stays above half of that from −0.72 to −0.18 eV. Within 1.5 eV of the Fermi level it is lowest (0.19) at +0.55 eV.", "The remaining notes are on the crystal's structure and ground state.", "Learned potentials relaxed some other structures of this formula and put them higher, and DFT didn't calculate them, so one may still be lower."]}, "run_times": {"this_property": ["Our DFT code, r²SCAN single point with density of states (6 atoms, 486 k-points, 2,816-point k-mesh for the density of states): 10 s on 4 vCPUs (AMD EPYC)."]}}